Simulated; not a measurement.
{"material": "amorphous Ta₇₅Al₂₅ oxide", "nominal_atomic_percent": {"Al": 7.69, "O": 69.23, "Ta": 23.08}, "how_its_cells_were_made": "The learned potential PET-MAD-S 1.6 cooled 6 melts of about 104 atoms (starting temperature 4000 to 4400 K) at 88 to 97 K/ps, with its pressure corrected to DFT's, to 45% of their starting temperature, and then to 300 K in a few ps. VASP, in r²SCAN+rVV10 without spin, then relaxed each glass's atoms and volume at 0 K. Springs kept the hot anions from pairing. So fast a quench leaves more disorder than a real glass has, and the composition may really crystallise or unmix.", "cells": 6, "density": {"method": "The volume that VASP's r²SCAN+rVV10 gave after the learned potential's quench.", "known_error": "It was 4% from the measured density (root mean square) in 45 oxide glasses and dense films.", "g_per_cm3": 6.74}, "thermal_conductivity": {"method": "Calculated by the harmonic theory of Allen and Feldman, in r²SCAN+rVV10 without spin, by our plane-wave PAW DFT code. That relaxed each cell's atoms again at its volume, to 0.003 eV/Å, and found its force constants by perturbation theory, at 500 eV and Γ. They were interpolated to 4×4×4 wavevectors, with the long-ranged forces of the Born charges. A mode's diffusivity sums its couplings to the others by the heat flux, and we gave that sum's delta function a Gaussian's standard deviation of 1.1 to 1.2 meV, which is four spacings of the lower half of the modes. The modes have Bose–Einstein statistics, and the structure is frozen at every temperature. Anharmonicity, the long free paths of sound waves, any electrons' heat and a film's interfaces are left out.", "known_error": "It usually reads low, and it failed its check on films. For about 55 bulk oxide glasses at room temperature, it gave a median 0.8 of the measured value, and 0.65 to 1.1 for eight in ten. About a quarter of those were measured as diffusivities, which we multiplied by our own heat capacities. For 19 oxide and nitride films the median was 0.8 too, but that range was 0.5 to 1.6, and it predicted the changes between one laboratory's films no better than assuming none. In–Zn and In–Ga–Zn oxides read 0.45 to 0.75, and no oxide of Hf or Zr could be checked. Other temperatures are nearly unchecked, and the cold values can be much lower still, as Si₃N₄'s was at 100 K.", "numerical_tests": "In tests on three to fourteen oxide cells each, other k-points, a higher cutoff or HSE06 moved the value at 300 K by under 2%. Twice the atoms moved Al₂O₃'s by 2%, and SiO₂'s by −1 ± 8%. VASP's force constants, with our own sum, agreed within 3% in two cells.", "at_300_k_w_per_m_k": 0.681, "its_standard_error_over_the_cells": 0.02, "by_cell_at_300_k_w_per_m_k": {"1": 0.784, "2": 0.687, "3": 0.631, "4": 0.636, "5": 0.681, "6": 0.666}, "thermal_diffusivity_at_300_k_mm2_per_s": 0.31, "by_temperature_w_per_m_k": {"100 K": 0.346, "150 K": 0.47, "200 K": 0.561, "250 K": 0.629, "300 K": 0.681, "400 K": 0.75, "500 K": 0.791, "600 K": 0.817}}, "minimum_thermal_conductivity": {"method": "Cahill and Pohl's formula, for comparison, with the speeds of sound from Voigt's averages of VASP's r²SCAN+rVV10 elastic constants. For those a learned potential proposed how the ions follow a strain.", "known_error": "For about 75 oxides and nitrides, the value at 300 K was a median 1.0 times the measured one, and 0.7 to 1.6 for eight in ten. Such cells' Young's moduli average about a fifth under the measured ones, so the speeds are probably a tenth low.", "longitudinal_and_transverse_speeds_km_per_s": [4.36, 2.37], "at_300_k_w_per_m_k": 0.82, "at_high_temperature_w_per_m_k": 0.89}, "thermodynamics": {"method": "Our harmonic sums over the same r²SCAN+rVV10 modes of our DFT code, at constant volume.", "known_error": "They weren't checked against measurements. They leave out anharmonicity, expansion, the glass transition and the configurational entropy.", "heat_capacity_j_per_g_k": {"100 K": 0.135, "150 K": 0.201, "200 K": 0.253, "250 K": 0.294, "300 K": 0.326, "400 K": 0.368, "500 K": 0.394, "600 K": 0.41}, "vibrational_entropy_at_300_k_j_per_k_and_mole_of_atoms": 19.1, "zero_point_energy_mev_per_atom": 75.9}, "vibrations": {"method": "Our sums over the same harmonic r²SCAN+rVV10 modes and Allen–Feldman diffusivities of our DFT code, with the cells pooled. A participation ratio is 1 where all atoms share a mode's energy equally.", "known_error": "They weren't checked against measurements. In four cells of various glasses, VASP's wavenumbers agreed within about 5 cm⁻¹ (root mean square). So small a cell describes the lowest band poorly, and overstates a localised mode's participation ratio.", "columns": ["per cent of the modes", "their mean diffusivity in mm²/s", "per cent of the conductivity at 300 K", "their mean participation ratio at Γ", "per cent of the infrared intensity at Γ, by the Born charges of every cell"], "by_wavenumber_per_cm": {"0 to 100": [10.1, 0.519, 23.2, 0.23, 0.8], "100 to 200": [16.1, 0.332, 23.1, 0.33, 3.6], "200 to 300": [15.7, 0.315, 19.8, 0.39, 10.2], "300 to 400": [13.2, 0.274, 13.0, 0.36, 12.1], "400 to 500": [11.7, 0.194, 7.1, 0.26, 12.0], "500 to 600": [9.2, 0.178, 4.3, 0.2, 15.6], "600 to 700": [7.7, 0.233, 3.8, 0.19, 19.2], "700 to 800": [5.9, 0.296, 2.9, 0.21, 14.5], "800 to 900": [4.5, 0.301, 1.8, 0.2, 6.9], "900 to 1000": [4.6, 0.194, 0.9, 0.14, 4.0], "1000 to 1100": [1.2, 0.086, 0.1, 0.06, 1.1]}}, "dielectric_response": {"method": "Perturbation theory in r²SCAN+rVV10 by our DFT code, on a shifted 2×2×2 mesh, with the ions' part from the harmonic modes at Γ. One soft mode can dominate that part in a cell, so these are medians over every cell.", "known_error": "These weren't themselves checked against measurements. In 356 oxide cells both constants were a median 2% above those of a method in VASP, whose static constant erred by about 25% against measured oxides. That one was 1.6 to 1.8 times too high for five of nine films with much La or Zr, and only 0.4 to 0.6 of the four highest measured constants, those of Nb₂O₅, SrTa₂O₆, LaLuO₃ and a bismuth borate.", "electronic_dielectric_constant": 3.82, "static_dielectric_constant": 15.8, "mean_born_charges_e": {"Al": 3.27, "O": -2.29, "Ta": 5.79}}, "run_times": ["r²SCAN+rVV10 relaxation, perturbation theory with a field and Allen–Feldman sums in our DFT code, 6 runs (104 atoms): 566 to 767 s each on 16 vCPUs (AMD EPYC)."]}